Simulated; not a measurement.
{"formula": "Ba2ScInSe5", "space_group": "Cmc2_1", "property": "relaxed structure and formation energy", "method": {"name": "r²SCAN+rVV10", "program": "dft", "known_error": "On compounds with a large volume per atom in our tests, it missed measured formation enthalpies by 0.06 eV per atom and volumes by 1.7% on average. Its competing phases and elements may have used any of our builds. Put on one zero, their energies agreed within 0.13 meV per atom in nine of ten, but about one magnetic run in fifty ended in another state."}, "notes": ["A learned potential took the relaxation's first steps, and DFT finished it. No distortion of lower symmetry was looked for, except any that an order of spins or orbitals brings, so the crystal may be unstable against one.", "The hull is built from a list of measured and predicted phases of these elements, in the same method. Most of those were relaxed by a learned potential and then loosely by DFT, which in a few left the potential's cell as it was.", "In our tests the cohesive energies of 22 transition metals missed by 0.4 eV per atom on average, and a compound carries its elements' errors in proportion.", "A label such as Ba1 counts that element's sites, in the structure's order.", "The formation energy is relative to bcc Ba, hcp Sc (ferromagnetic in r²SCAN+rVV10, unlike the real metal; the moments lower that metal by about 40 meV per Sc atom), fcc In and trigonal Se.", "Our list of phases has no other structure of this formula, so none was compared.", "The gap in r²SCAN+rVV10 is typically 20 to 30% too narrow, by our tests."], "structure": {"cell": {"a": 4.192, "b": 18.625, "c": 13.234}, "sites": [["Ba", "4a", 0, 0.1187, 0], ["Ba", "4a", 0, 0.1349, 0.3726], ["Sc", "4a", 0, 0.2126, 0.665], ["In", "4a", 0, 0.4458, 0.2442], ["Se", "4a", 0, 0.0541, 0.629], ["Se", "4a", 0, 0.2908, 0.0343], ["Se", "4a", 0, 0.3096, 0.3084], ["Se", "4a", 0, 0.3511, 0.683], ["Se", "4a", 0, 0.4952, 0.9155]], "relaxed_in": "r²SCAN+rVV10", "before_relaxation": {"source": "a calculated one from the Alexandria database", "space_group": "Cmc2_1", "cell": {"a": 4.239, "b": 18.972, "c": 13.393}, "sites": [["Ba", "4a", 0, 0.1199, 0], ["Ba", "4a", 0, 0.1342, 0.3716], ["Sc", "4a", 0, 0.2127, 0.6634], ["In", "4a", 0, 0.4433, 0.2432], ["Se", "4a", 0, 0.0561, 0.6274], ["Se", "4a", 0, 0.2909, 0.0335], ["Se", "4a", 0, 0.3086, 0.3064], ["Se", "4a", 0, 0.3494, 0.682], ["Se", "4a", 0, 0.4964, 0.9136]]}}, "values": {"formation_energy_eV_per_atom": -1.857, "energy_above_hull_meV_per_atom": 2, "cohesive_energy_eV_per_atom": 4.62, "band_gap_eV": 1.74, "gap_is_direct": true, "least_direct_gap_eV": 1.74, "density_g_per_cm3": 5.33, "volume_Å3_per_atom": 28.7, "magnetic_order": "none", "dimensions_of_bonding": 3, "is_polar": true, "nearest_neighbours_Å": {"In–Se": 2.52, "Sc–Se": 2.59, "Ba–Se": 3.24}, "neighbours": {"Ba1": "8 Se at 3.24 to 3.64 Å", "Ba2": "8 Se at 3.25 to 3.71 Å", "Sc": "6 Se at 2.59 to 2.99 Å [ScSe₆ octahedron, uneven bonds, angles 82 to 101°]", "In": "4 Se (1 at 2.52, 2 at 2.59 and 1 at 2.67 Å) [InSe₄, with angles of 97, 101, 108 and 122°]", "Se1": "2 In at 2.59 Å (108° apart), 1 Sc at 2.99 Å and 2 Ba at 3.64 and 3.71 Å", "Se2": "2 Sc at 2.72 Å (101° apart) and 3 Ba (1 at 3.24 and 2 at 3.30 Å)", "Se3": "1 In at 2.67 Å, 2 Sc at 2.86 Å and 3 Ba (1 at 3.36 and 2 at 3.55 Å)", "Se4": "1 Sc at 2.59 Å and 4 Ba (2 at 3.25 and 2 at 3.28 Å)", "Se5": "1 In at 2.52 Å and 4 Ba (2 at 3.25 and 2 at 3.31 Å)"}, "shortest_distances_of_other_pairs_Å": {"Sc–In": 3.77}, "lowest_mixture_of_other_formulas": [{"formula": "Ba2In2Se5", "space_group": "Pbca", "share_of_atoms": 0.5, "formation_energy_eV_per_atom": -1.519, "structure_is_from": "the Materials Project"}, {"formula": "BaSc2Se4", "space_group": "Pnma", "share_of_atoms": 0.389, "formation_energy_eV_per_atom": -2.143, "structure_is_by_analogy": true}, {"formula": "BaSe", "space_group": "Fm-3m", "share_of_atoms": 0.111, "formation_energy_eV_per_atom": -2.395, "structure_is_from": "the Materials Project"}], "energy_above_that_mixture_meV_per_atom": 2}, "notes_on_the_results": {"notes": ["Through its 8 Se, Ba1 shares faces with 3 Ba, edges with 3 Ba, 3 Sc and 2 In, and corners with 4 Ba, 3 Sc and 2 In. Through its 8 Se, Ba2 shares faces with 3 Ba and 1 Sc, edges with 3 Ba and 2 Sc, and corners with 4 Ba, 2 Sc and 5 In. Through its 6 Se, Sc shares a face with 1 Ba, edges with 5 Ba, 2 Sc and 2 In, and corners with 5 Ba. Through its 4 Se, In shares edges with 2 Ba and 2 Sc, and corners with 7 Ba and 2 In (In–Se–In 108°).", "No moments survive from a start with parallel spins.", "The band gap is direct, at Γ."]}, "run_times": {"relaxation_and_ground_state": ["The learned potential PET-MAD, first guess at the structure, which DFT may not use (18 atoms): 13 s on 4 vCPUs (Intel Xeon).", "r²SCAN+rVV10 single point (18 atoms, 20 k-points, spin-polarised): 69 s on 4 vCPUs (AMD EPYC).", "r²SCAN+rVV10 single point (18 atoms, 80 k-points): 17 s on 16 vCPUs (AMD EPYC).", "r²SCAN+rVV10 relaxation (18 atoms, 20 k-points, 6 steps): 22 s on 16 vCPUs (AMD EPYC).", "r²SCAN+rVV10 single point with band energies (18 atoms, 20 k-points, bands at 48 k-points): 27 s on 16 vCPUs (AMD EPYC).", "r²SCAN+rVV10 single point with band energies (18 atoms, 20 k-points, bands at 4 k-points): 33 s on 4 vCPUs (AMD EPYC).", "Together these used 25 vCPU-minutes."]}}